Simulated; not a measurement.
{"formula": "Ti6CuBi2", "space_group": "P-62m", "property": "Bader charges", "method": {"name": "r²SCAN, with Bader's analysis of the density", "program": "our DFT code", "known_error": "In our tests on over 100 crystals, our DFT code's and VASP's mean charges of an element differed by 0.01 e in the median, and by about 0.3 e at most, in perchlorates, where our DFT code's match a calculation with all the electrons."}, "notes": ["A Bader charge is not an oxidation state: in a salt it's usually smaller, and in an alloy it also counts how the atoms share the space.", "Our own script averages the atoms' charges, and gives any maximum of the density on a bond between two like atoms of a non-metal or metalloid to those atoms.", "Electrons between the atoms, as in an electride, count as an atom's unless the density has a maximum there.", "The values leave out spin–orbit coupling.", "The remaining notes are on the crystal's structure and ground state.", "r²SCAN can give a metal moments that are too large, or that the real one lacks, and can choose the wrong order."], "caution": "The crystal's structure or ground state is in some doubt; see the notes after the results.", "structure": {"cell": {"a": 7.303, "c": 3.633}, "sites": [["Ti", "3f", 0.3813, 0, 0], ["Ti", "3g", 0.769, 0, 0.5], ["Cu", "1a", 0, 0, 0], ["Bi", "2d", "1/3", "2/3", 0.5]], "relaxed_in": "r²SCAN", "starting_structure": "a calculated one from the Alexandria database"}, "values": {"mean_charges_e": {"Ti": 0.95, "Cu": -2.28, "Bi": -1.7}, "mean_basin_volumes_Å3": {"Ti": 13.7, "Cu": 21.8, "Bi": 31.9}}, "ground_state": {"method": "r²SCAN", "program": "our DFT code", "energy_above_hull_meV_per_atom": 39, "magnetic_order": "antiferromagnetic"}, "notes_on_the_results": {"notes": ["The remaining notes are on the crystal's structure and ground state.", "In its magnetic order, a distortion strains the crystal by up to 0.3% and shifts atoms by up to 0.01 Å, which is averaged out in the structure that is given."]}, "run_times": {"this_property": ["Our DFT code, r²SCAN single point with Bader charges (18 atoms, 384 k-points, spin-polarised): 12 min on 16 vCPUs (AMD EPYC)."]}}